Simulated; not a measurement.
{"material": "amorphous SiO₂/largely crystalline HfO₂ with an oxide layer of 75% Pa and 25% In", "family": "dipole layers between amorphous silica and largely crystalline hafnia", "design": {"dopant": "In", "codopant": "Pa", "share": 75}, "added_cations_1e14_per_cm2": {"In": 1.81, "Pa": 5.44}, "method": "Learned potentials made this structure. NEP89 quenched the two films, and PET-MAD relaxed them, and then, with every mass set to 25 u, melted the middle of the stack at 5000 K, held it at 3200 K for 4.5 ps, cooled it to 1400 K in 9 ps and then to 100 K, and relaxed it. r²SCAN at 500 eV (PAW, Γ point, dipole correction) then relaxed it for up to 12 steps, towards 0.12 eV/Å. Atoms tagged 0 stayed where the potentials put them, and those tagged 2 moved as one body. The undoped stacks' and crystalline oxides' values were calculated beforehand in the DFT code, with the same PAW files. A threshold shift is the vacuum step of a blank, which is the same stack with a layer of HfO₂, less this stack's.", "check_against_measurements": "This method missed its check: for six elements, differences between mean shifts were 0.32 V off, where 0.25 was allowed and predicting no change gives 0.44. That supports a large change's direction, and not its size. The other quantities are unchecked. No measured shift was compared for In. No measured shift was compared for Pa.", "limits": "There is no silicon channel, gate metal or fixed charge, and the layer was put at the interface by hand. The potentials have no explicit long-range electrostatics. PET-MAD's energies favour large dipoles more than r²SCAN's do, so it probably exaggerates differences between layers. The slab's free faces can set its gap. The melt's height is fixed by an assumed volume for each oxide, which the added thickness mostly repeats.", "note": "This is one small glass. Its step scatters from glass to glass by 0.6 to 1.2 V, depending on the layer, so only the mean of many is a prediction. A state's shares are as the DFT code divides it among the atoms, and another division would give other shares.", "zero_of_the_shifts": "The blank only adds HfO₂ to HfO₂, which should shift nothing, yet its vacuum step lies 0.26 ± 0.05 V from that of the stack with no layer, for an unknown cause. So the zero of these shifts is unsure by about that much, and those from the blank were mostly more negative than the measured ones. This layer's mean shift is negative from the blank and positive from the stack with no layer, so the calculation doesn't show which way it moves a threshold.", "threshold_shift_of_all_cells_V": {"mean": -0.176, "standard_error": 0.06, "cells": 127, "mean_from_the_stack_with_no_layer": 0.085}, "r2SCAN": {"vacuum_step_hafnia_less_silica_eV": -2.406, "slab_gap_eV": 2.518, "highest_filled_state_shares": {"O": 0.95, "Si": 0.04, "Hf": 0.0, "Pa": 0.0, "In": 0.0}, "lowest_empty_state_shares": {"O": 0.13, "Si": 0.0, "Hf": 0.02, "Pa": 0.85, "In": 0.0}, "threshold_shift_V": 0.881, "largest_force_left_eV_per_angstrom": 0.092, "dopants": {"In": {"effective_coordination_number": 4.98, "oxygen_bond_angstrom": 2.13, "share_of_its_oxygens_on_Si": 0.18, "share_of_its_oxygens_on_Hf": 0.91}, "Pa": {"effective_coordination_number": 5.19, "oxygen_bond_angstrom": 2.159, "share_of_its_oxygens_on_Si": 0.38, "share_of_its_oxygens_on_Hf": 0.59}}, "Si_O_Si_bridges": 40, "oxygens_on_one_Si": 17, "O_O_bonds": 0}, "structure_from_the_learned_potentials": {"cell_angstrom": [10.5, 10.5, 30.0], "elements": "O Si Si O O O Si O O O O Si O Si Si O Si Si O O O Si Si O O O O O O O O O Si O O O Si Si O O O Si O O O O Si O Si O Si O O O O Si O O Si Si O O Si Si O O Si O Si O O O Hf O O Hf O O Hf O O O Hf Hf Hf O O Hf O O Hf O O Hf O O O Hf O O O O O O Hf Hf O O O O O O O O O O O Hf Hf O O O O O O Hf Hf O O Hf O O Hf Hf Hf O O O O Hf O Hf Hf Hf O O O Pa O O Pa O O In O O O O Pa In O O Pa O O O O Pa Pa O", "tags": "11011110011110101111101110110111100101000000001100000110011111001001000012212211222112212211122211111112211121121222122111212212221122222111122111111111111111111111111111", "positions_angstrom": [[1.454, 2.509, 9.795], [1.624, 9.09, 9.71], [0.545, 3.571, 9.059], [7.142, 3.895, 20.316], [10.215, 4.29, 10.193], [8.684, 5.33, 12.092], [3.709, 10.481, 11.213], [4.433, 6.752, 5.472], [5.133, 9.379, 5.968], [7.251, 9.301, 17.084], [4.858, 5.497, 9.697], [9.845, 5.61, 10.981], [6.58, 3.754, 15.139], [8.955, 9.348, 7.108], [7.141, 8.602, 11.263], [5.259, 4.156, 5.528], [0.63, 8.554, 12.597], [5.233, 8.899, 13.472], [2.909, 4.325, 11.282], [4.873, 0.906, 10.558], [0.714, 2.17, 12.339], [8.358, 6.497, 8.362], [2.162, 6.652, 16.416], [6.727, 9.049, 12.789], [1.122, 0.091, 9.784], [4.256, 7.725, 7.909], [6.931, 7.004, 11.2], [9.984, 7.7, 13.398], [6.817, 6.023, 8.286], [1.758, 6.388, 18.026], [8.537, 9.302, 10.768], [9.032, 5.941, 18.695], [5.974, 0.196, 9.625], [9.848, 2.943, 8.085], [9.446, 10.3, 8.322], [2.572, 1.082, 11.585], [4.066, 5.213, 5.906], [0.898, 1.346, 10.824], [5.896, 3.523, 7.938], [5.955, 1.586, 6.013], [10.474, 4.151, 5.795], [6.244, 3.152, 6.392], [1.408, 8.662, 8.146], [2.59, 8.597, 5.905], [10.284, 9.016, 6.183], [8.441, 7.936, 7.682], [7.132, 5.441, 11.622], [9.726, 1.204, 10.689], [6.064, 0.06, 6.626], [7.864, 3.404, 6.206], [1.165, 8.214, 6.612], [2.559, 4.74, 5.458], [1.379, 4.453, 7.962], [7.421, 0.881, 9.648], [3.176, 9.272, 10.251], [1.242, 4.994, 6.41], [0.971, 6.608, 6.441], [2.659, 6.676, 9.703], [8.14, 3.464, 15.48], [8.873, 0.156, 9.84], [6.066, 9.17, 10.178], [6.999, 4.406, 10.336], [9.262, 3.897, 6.87], [3.867, 6.323, 8.699], [0.781, 8.37, 10.941], [5.434, 0.229, 8.126], [4.122, 8.143, 6.311], [9.157, 6.563, 9.806], [6.134, 4.733, 9.0], [9.126, 5.378, 7.512], [7.634, 10.082, 6.469], [3.843, 5.244, 7.505], [2.668, 2.976, 12.71], [5.532, 7.642, 22.725], [5.53, 10.365, 22.532], [1.842, 9.932, 16.646], [9.031, 7.641, 22.724], [7.283, 5.155, 24.486], [0.206, 7.135, 19.16], [5.717, 1.384, 18.842], [9.034, 10.365, 22.532], [0.281, 2.715, 24.536], [9.031, 3.862, 24.113], [8.782, 10.126, 20.358], [0.328, 1.933, 18.794], [3.78, 5.156, 24.486], [9.029, 2.391, 22.724], [3.928, 2.435, 18.496], [3.78, 7.964, 24.538], [7.281, 2.714, 24.542], [5.598, 0.06, 20.37], [1.388, 0.114, 18.55], [7.021, 9.234, 19.964], [9.033, 9.112, 24.115], [0.282, 7.964, 24.538], [0.282, 10.406, 24.489], [7.375, 1.096, 20.916], [10.03, 6.479, 14.946], [0.07, 6.209, 20.851], [6.517, 1.166, 15.987], [0.434, 10.11, 13.013], [1.698, 8.299, 19.944], [4.684, 4.062, 19.209], [0.28, 5.156, 24.486], [2.032, 3.862, 24.113], [0.399, 1.246, 14.187], [5.157, 9.626, 14.905], [2.222, 0.438, 14.976], [7.281, 10.404, 24.489], [6.611, 6.516, 16.024], [9.301, 7.443, 16.452], [9.033, 5.115, 22.529], [1.585, 2.924, 14.43], [2.032, 10.364, 22.532], [5.532, 5.116, 22.53], [5.532, 2.391, 22.726], [3.278, 8.648, 17.486], [5.532, 3.862, 24.113], [7.281, 6.527, 23.013], [4.071, 9.224, 20.187], [0.301, 0.755, 20.757], [9.471, 8.65, 19.171], [2.032, 2.39, 22.724], [3.574, 0.647, 17.224], [3.782, 2.715, 24.539], [3.781, 1.275, 23.014], [8.904, 4.955, 20.482], [7.282, 7.963, 24.54], [2.03, 5.115, 22.53], [2.032, 9.111, 24.114], [3.902, 6.372, 20.824], [3.649, 1.172, 20.65], [0.28, 6.526, 23.012], [5.532, 9.112, 24.115], [0.28, 1.276, 23.013], [2.031, 7.642, 22.722], [3.781, 10.406, 24.49], [3.699, 6.224, 16.301], [2.002, 3.018, 18.667], [2.154, 10.218, 20.409], [8.919, 2.097, 14.74], [7.28, 1.276, 23.015], [3.781, 6.527, 23.012], [5.662, 5.272, 20.418], [7.37, 6.321, 20.938], [3.37, 4.898, 13.692], [8.912, 0.794, 18.646], [5.218, 5.468, 14.726], [9.616, 3.263, 19.663], [10.26, 10.281, 15.816], [3.664, 7.432, 19.016], [5.74, 6.663, 18.827], [6.119, 5.078, 12.798], [7.544, 2.448, 18.977], [0.673, 5.909, 11.853], [0.378, 2.068, 16.792], [2.062, 7.861, 13.056], [9.031, 4.781, 15.151], [8.357, 0.481, 16.331], [1.783, 3.56, 16.374], [1.425, 7.999, 15.896], [8.202, 2.917, 17.038], [4.417, 1.148, 15.319], [3.862, 3.128, 16.532], [1.207, 5.498, 15.702], [4.207, 9.771, 12.562], [4.785, 7.336, 13.532], [7.575, 7.39, 17.698], [2.814, 6.262, 11.89], [4.3, 2.161, 13.54]]}, "structure_after_r2SCAN": {"cell_angstrom": [10.5, 10.5, 30.0], "elements": "O Si Si O O O Si O O O O Si O Si Si O Si Si O O O Si Si O O O O O O O O O Si O O O Si Si O O O Si O O O O Si O Si O Si O O O O Si O O Si Si O O Si Si O O Si O Si O O O Hf O O Hf O O Hf O O O Hf Hf Hf O O Hf O O Hf O O Hf O O O Hf O O O O O O Hf Hf O O O O O O O O O O O Hf Hf O O O O O O Hf Hf O O Hf O O Hf Hf Hf O O O O Hf O Hf Hf Hf O O O Pa O O Pa O O In O O O O Pa In O O Pa O O O O Pa Pa O", "tags": "11011110011110101111101110110111100101000000001100000110011111001001000012212211222112212211122211111112211121121222122111212212221122222111122111111111111111111111111111", "positions_angstrom": [[1.474, 2.49, 9.746], [1.624, 9.07, 9.691], [0.545, 3.571, 9.059], [7.078, 3.768, 20.037], [10.271, 4.302, 10.226], [8.658, 5.312, 12.091], [3.691, 10.493, 11.216], [4.433, 6.752, 5.472], [5.133, 9.379, 5.968], [7.288, 9.267, 16.737], [4.863, 5.51, 9.7], [9.834, 5.611, 10.995], [6.662, 3.822, 14.956], [8.955, 9.348, 7.108], [7.143, 8.6, 11.24], [5.259, 4.156, 5.528], [0.516, 8.642, 12.481], [5.187, 8.83, 13.428], [2.787, 4.473, 11.177], [4.843, 0.902, 10.534], [0.718, 2.284, 12.226], [8.358, 6.497, 8.362], [2.096, 6.615, 16.168], [6.694, 9.0, 12.776], [1.148, 0.075, 9.778], [4.256, 7.725, 7.909], [6.953, 7.004, 11.148], [9.817, 7.866, 13.278], [6.817, 6.023, 8.286], [1.649, 6.233, 17.748], [8.532, 9.319, 10.77], [8.899, 5.856, 18.427], [5.962, 0.197, 9.619], [9.848, 2.943, 8.085], [9.446, 10.3, 8.322], [2.556, 1.092, 11.57], [4.066, 5.213, 5.906], [0.891, 1.344, 10.781], [5.896, 3.523, 7.938], [5.955, 1.586, 6.013], [10.474, 4.151, 5.795], [6.244, 3.152, 6.392], [1.408, 8.662, 8.146], [2.59, 8.597, 5.905], [10.284, 9.016, 6.183], [8.441, 7.936, 7.682], [7.127, 5.44, 11.566], [9.73, 1.225, 10.63], [6.064, 0.06, 6.626], [7.864, 3.404, 6.206], [1.165, 8.214, 6.612], [2.559, 4.74, 5.458], [1.379, 4.453, 7.962], [7.403, 0.89, 9.662], [3.153, 9.224, 10.34], [1.242, 4.994, 6.41], [0.971, 6.608, 6.441], [2.645, 6.712, 9.678], [8.209, 3.462, 15.246], [8.856, 0.169, 9.819], [6.048, 9.172, 10.185], [7.016, 4.385, 10.312], [9.262, 3.897, 6.87], [3.867, 6.323, 8.699], [0.733, 8.311, 10.857], [5.434, 0.229, 8.126], [4.122, 8.143, 6.311], [9.158, 6.55, 9.813], [6.134, 4.733, 9.0], [9.126, 5.378, 7.512], [7.634, 10.082, 6.469], [3.843, 5.244, 7.505], [2.7, 3.048, 12.535], [5.457, 7.501, 22.397], [5.456, 10.224, 22.204], [1.727, 9.859, 16.36], [8.956, 7.5, 22.396], [7.208, 5.015, 24.158], [0.1, 7.014, 18.829], [5.663, 1.248, 18.52], [8.959, 10.224, 22.204], [0.206, 2.574, 24.208], [8.956, 3.722, 23.785], [8.735, 10.047, 20.023], [0.26, 1.852, 18.453], [3.706, 5.015, 24.159], [8.954, 2.25, 22.396], [3.872, 2.296, 18.237], [3.706, 7.823, 24.211], [7.206, 2.573, 24.214], [5.522, -0.086, 20.034], [1.279, 0.022, 18.259], [6.948, 9.122, 19.546], [8.958, 8.971, 23.787], [0.207, 7.823, 24.21], [0.207, 10.266, 24.161], [7.289, 0.955, 20.594], [10.037, 6.516, 14.724], [0.003, 6.083, 20.521], [6.483, 1.127, 15.554], [0.356, 10.224, 12.76], [1.601, 8.166, 19.638], [4.65, 3.922, 18.916], [0.205, 5.016, 24.159], [1.957, 3.721, 23.785], [0.42, 1.317, 14.023], [5.051, 9.475, 14.893], [2.196, 0.304, 14.694], [7.206, 10.264, 24.161], [6.534, 6.543, 15.84], [9.278, 7.296, 16.336], [8.958, 4.975, 22.201], [1.75, 2.852, 14.302], [1.957, 10.224, 22.204], [5.457, 4.975, 22.202], [5.457, 2.25, 22.398], [3.052, 8.489, 17.196], [5.457, 3.722, 23.786], [7.206, 6.386, 22.685], [3.982, 9.099, 19.793], [0.203, 0.634, 20.444], [9.376, 8.535, 18.897], [1.957, 2.249, 22.396], [3.466, 0.561, 16.922], [3.707, 2.574, 24.211], [3.706, 1.135, 22.687], [8.837, 4.835, 20.169], [7.207, 7.823, 24.212], [1.956, 4.975, 22.202], [1.957, 8.971, 23.786], [3.833, 6.232, 20.514], [3.586, 1.028, 20.324], [0.206, 6.385, 22.684], [5.457, 8.971, 23.787], [0.205, 1.135, 22.686], [1.956, 7.501, 22.394], [3.706, 10.265, 24.162], [3.639, 6.17, 16.156], [1.95, 2.919, 18.441], [2.066, 10.077, 20.085], [8.934, 2.112, 14.472], [7.206, 1.135, 22.687], [3.706, 6.386, 22.684], [5.599, 5.161, 20.105], [7.298, 6.212, 20.619], [3.37, 4.921, 13.569], [8.851, 0.698, 18.314], [5.192, 5.38, 14.601], [9.555, 3.156, 19.359], [10.212, 10.25, 15.558], [3.557, 7.277, 18.715], [5.618, 6.567, 18.541], [6.066, 5.087, 12.699], [7.464, 2.34, 18.681], [0.599, 5.944, 11.968], [0.412, 2.028, 16.46], [1.941, 7.975, 13.012], [9.122, 4.759, 14.976], [8.294, 0.461, 15.995], [1.833, 3.586, 16.199], [1.244, 7.896, 15.64], [8.214, 2.801, 16.771], [4.339, 1.038, 15.021], [3.899, 3.044, 16.31], [1.215, 5.45, 15.395], [4.229, 9.873, 12.606], [4.686, 7.289, 13.358], [7.496, 7.392, 17.515], [2.719, 6.382, 11.838], [4.346, 2.23, 13.366]]}, "run_times": ["melt and quench of 2 cells with the learned potential PET-MAD, 64 runs (170 atoms): 4,447 to 6,312 s each on 4 vCPUs (AMD EPYC).", "r²SCAN relaxation, 128 runs (170 atoms): 335 to 3,341 s each on 16 vCPUs (AMD EPYC, Intel Xeon).", "HSE06 single point, 4 runs (170 atoms): 583 to 734 s each on 16 vCPUs (AMD EPYC)."]}